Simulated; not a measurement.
{"formula": "Ho(CH3ON)2(HCO2)3", "space_group": "C2", "property": "phonon spectrum", "method": {"name": "harmonic phonons by finite displacements in r²SCAN", "program": "Our DFT code for the forces and phonopy 4.13 for the dynamical matrices, with our own scripts for the force constants, their interpolation and the sums", "known_error": "In our tests of r²SCAN on insulators without moments, the highest optical frequency at Γ, without any longitudinal shift, was typically 1.3% from the measured one (91 crystals) and the entropy at 298 K 1.2% (62), with nine in ten within about 6 and 4%, but one soft polar mode was 30% too low. Those tests had phonopy's usual interpolation, and not this one, which hasn't been tested against measurement. It's least sure for the softest sound waves, which it can make too stiff or too soft, and so for the displacements, above all in layers, chains or molecules."}, "notes": ["The force constants are from frozen waves at 6 distinct wavevectors, on a superlattice that is at least 13 Å across. One further wave was calculated apart, and the interpolation doesn't use it.", "The LO–TO splitting is from Born charges and ε∞ found by perturbation theory in our DFT code with r²SCAN.", "The optical frequencies at Γ are without the shift of the longitudinal modes.", "The sums over the modes are given whether or not the crystal survives to each temperature, and leave out anharmonicity and thermal expansion.", "The sums also lack the part of the 4f electrons that are held in the core.", "An instability between the calculated wavevectors could be missed, as could a weak one to a uniform strain.", "The Debye temperature is that of a Debye spectrum with the same mean frequency, and can lie far from the usual one, which rests on the sound waves.", "Wavevectors q are in the reciprocal axes of the conventional cell.", "Our tests of these vibrations against measurement had no crystal with a partly filled 4f shell in the core.", "The remaining notes are on the crystal's structure and ground state.", "Another structure of this formula may hold other molecules, as an isomer does, and then isn't a form of the same compound.", "Ho is calculated as trivalent, with its 4f electrons held in the core, so their moment and levels are left out. Its PAW file is pslibrary's, regenerated with an added f projector that was set by agreement with VASP.", "The gap in r²SCAN is usually too narrow, but the 4f levels that are left out, above all Pr's and Tb's, can really lie inside a wide gap, and make the real one narrower still."], "caution": "The crystal's structure or ground state is in some doubt; see the notes after the results.", "values": {"has_imaginary_modes": false, "highest_frequency_cm-1": 3560, "optical_frequencies_at_gamma_cm-1": [75, 92, 101, 102, 116, 118, 120, 126, 138, 142, 150, 155, 170, 171, 176, 183, 188, 206, 210, 210, 219, 225, 241, 244, 253, 255, 264, 269, 278, 286, 629, 632, 632, 679, 769, 783, 797, 832, 834, 1049, 1057, 1058, 1066, 1067, 1139, 1146, 1371, 1371, 1380, 1387, 1390, 1392, 1395, 1401, 1412, 1421, 1562, 1600, 1612, 1616, 1625, 1708, 1728, 2973, 2975, 3039, 3042, 3106, 3370, 3372, 3545, 3549], "highest_longitudinal_frequency_at_gamma_cm-1": 3560, "frequencies_at_zone_boundary_cm-1": {"q = (0, 0, 1/2)": [44, 44, 58, 75, 89, 94, 104, 106, 111, 116, 128, 136, 146, 152, 169, 172, 179, 187, 193, 199, 203, 206, 215, 226, 232, 234, 243, 256, 261, 261, 269, 286, 286, 630, 635, 647, 677, 771, 782, 805, 829, 835, 1050, 1056, 1058, 1066, 1066, 1140, 1145, 1376, 1376, 1379, 1382, 1388, 1392, 1398, 1408, 1408, 1427, 1580, 1603, 1608, 1623, 1633, 1701, 1753, 2973, 2978, 3039, 3043, 3106, 3372, 3383, 3546, 3549], "q = (1/2, 1/2, 0)": [45, 50, 71, 82, 90, 92, 104, 115, 116, 129, 129, 137, 137, 154, 161, 166, 172, 179, 194, 198, 199, 202, 210, 224, 226, 243, 247, 250, 260, 267, 274, 280, 307, 629, 635, 646, 669, 776, 780, 804, 828, 836, 1049, 1057, 1059, 1066, 1067, 1142, 1143, 1374, 1378, 1381, 1381, 1388, 1393, 1397, 1403, 1413, 1421, 1561, 1602, 1613, 1627, 1639, 1716, 1751, 2974, 2975, 3039, 3043, 3106, 3371, 3374, 3544, 3556], "q = (1/2, 1/2, 1/2)": [50, 58, 64, 73, 84, 93, 111, 115, 122, 126, 135, 136, 138, 150, 160, 166, 175, 187, 192, 199, 208, 212, 215, 219, 229, 234, 239, 242, 252, 270, 279, 280, 316, 629, 634, 649, 674, 776, 780, 803, 828, 836, 1051, 1056, 1057, 1066, 1066, 1142, 1144, 1371, 1379, 1380, 1384, 1385, 1393, 1400, 1405, 1406, 1424, 1562, 1605, 1608, 1620, 1668, 1719, 1735, 2974, 2975, 3039, 3043, 3106, 3374, 3375, 3544, 3553], "q = (1, 0, 1/2)": [54, 60, 81, 85, 85, 97, 97, 109, 118, 124, 139, 141, 144, 157, 170, 170, 174, 183, 189, 195, 212, 217, 218, 228, 228, 233, 237, 241, 246, 263, 272, 286, 332, 632, 632, 656, 684, 773, 780, 796, 826, 841, 1053, 1056, 1057, 1066, 1066, 1139, 1147, 1371, 1376, 1377, 1383, 1389, 1393, 1399, 1406, 1406, 1423, 1560, 1597, 1611, 1624, 1682, 1720, 1735, 2973, 2975, 3038, 3043, 3106, 3370, 3374, 3543, 3552], "q = (1, 0, 0)": [57, 60, 68, 83, 86, 94, 104, 115, 124, 128, 129, 135, 149, 155, 156, 158, 174, 183, 192, 194, 210, 213, 218, 226, 228, 236, 238, 251, 259, 266, 268, 298, 319, 628, 636, 655, 668, 771, 782, 804, 822, 842, 1048, 1057, 1059, 1066, 1067, 1140, 1145, 1374, 1376, 1378, 1379, 1391, 1392, 1397, 1402, 1411, 1422, 1559, 1602, 1604, 1635, 1666, 1695, 1757, 2973, 2976, 3040, 3042, 3106, 3369, 3376, 3544, 3554]}, "dispersion_cm-1": {"(ζ, 0, 0)": {"ζ = 0": [0, 0, 0, 77, 92, 101, 102, 116, 119, 120, 126, 142, 142, 150, 155, 171, 174, 183, 188, 198, 207, 210, 216, 219, 229, 241, 253, 253, 264, 267, 269, 278, 312, 630, 632, 646, 679, 769, 784, 797, 834, 836, 1049, 1057, 1058, 1066, 1067, 1139, 1146, 1371, 1373, 1380, 1387, 1390, 1392, 1395, 1403, 1412, 1421, 1563, 1600, 1612, 1620, 1670, 1708, 1737, 2973, 2976, 3040, 3042, 3106, 3372, 3374, 3548, 3549], "ζ = 1/2*": [34, 44, 72, 81, 84, 96, 106, 110, 116, 124, 130, 139, 145, 150, 156, 164, 179, 189, 191, 194, 202, 210, 214, 224, 229, 242, 244, 249, 257, 268, 274, 287, 316, 629, 635, 649, 674, 770, 783, 800, 827, 840, 1049, 1057, 1059, 1066, 1067, 1139, 1146, 1372, 1375, 1378, 1384, 1391, 1392, 1396, 1402, 1411, 1422, 1561, 1601, 1606, 1629, 1668, 1701, 1748, 2973, 2976, 3040, 3042, 3106, 3370, 3375, 3545, 3552], "ζ = 1": [57, 60, 68, 83, 86, 94, 104, 115, 124, 128, 129, 135, 149, 155, 156, 158, 174, 183, 192, 194, 210, 213, 218, 226, 228, 236, 238, 251, 259, 266, 268, 298, 319, 628, 636, 655, 668, 771, 782, 804, 822, 842, 1048, 1057, 1059, 1066, 1067, 1140, 1145, 1374, 1376, 1378, 1379, 1391, 1392, 1397, 1402, 1411, 1422, 1559, 1602, 1604, 1635, 1666, 1695, 1757, 2973, 2976, 3040, 3042, 3106, 3369, 3376, 3544, 3554]}, "(0, ζ, 0)": {"ζ = 0": [0, 0, 0, 75, 93, 101, 104, 116, 118, 120, 128, 138, 142, 150, 155, 170, 175, 176, 188, 201, 206, 210, 210, 224, 225, 244, 244, 255, 259, 269, 276, 282, 286, 629, 632, 636, 680, 773, 783, 799, 832, 834, 1049, 1057, 1058, 1066, 1067, 1139, 1146, 1371, 1380, 1381, 1387, 1390, 1392, 1399, 1401, 1416, 1421, 1562, 1602, 1616, 1618, 1625, 1728, 1753, 2974, 2975, 3039, 3043, 3106, 3370, 3372, 3545, 3560], "ζ = 1/2*": [45, 64, 68, 85, 90, 93, 106, 109, 119, 121, 130, 134, 138, 156, 162, 163, 173, 180, 188, 191, 203, 205, 218, 220, 228, 237, 246, 253, 258, 270, 273, 293, 297, 629, 636, 642, 671, 777, 779, 804, 827, 836, 1049, 1057, 1059, 1066, 1067, 1142, 1143, 1374, 1378, 1381, 1381, 1388, 1392, 1400, 1401, 1414, 1421, 1560, 1603, 1613, 1628, 1637, 1715, 1753, 2974, 2975, 3039, 3043, 3106, 3370, 3375, 3544, 3557], "ζ = 1": [57, 60, 68, 83, 86, 94, 104, 115, 124, 128, 129, 135, 149, 155, 156, 158, 174, 183, 192, 194, 210, 213, 218, 226, 228, 236, 238, 251, 259, 266, 268, 298, 319, 628, 636, 655, 668, 771, 782, 804, 822, 842, 1048, 1057, 1059, 1066, 1067, 1140, 1145, 1374, 1376, 1378, 1379, 1391, 1392, 1397, 1402, 1411, 1422, 1559, 1602, 1604, 1635, 1666, 1695, 1757, 2973, 2976, 3040, 3042, 3106, 3369, 3376, 3544, 3554]}, "(0, 0, ζ)": {"ζ = 0": [0, 0, 0, 75, 92, 101, 102, 118, 120, 122, 126, 142, 142, 150, 155, 171, 171, 183, 184, 201, 208, 210, 211, 219, 237, 241, 249, 253, 264, 264, 274, 278, 287, 632, 632, 648, 679, 769, 789, 797, 832, 834, 1050, 1057, 1058, 1066, 1067, 1139, 1146, 1371, 1372, 1380, 1390, 1390, 1392, 1395, 1405, 1412, 1428, 1575, 1600, 1612, 1619, 1632, 1708, 1751, 2973, 2978, 3040, 3042, 3106, 3372, 3384, 3546, 3549], "ζ = 1/4*": [27, 30, 61, 70, 88, 100, 102, 109, 116, 120, 131, 133, 145, 150, 166, 169, 175, 187, 191, 199, 203, 207, 210, 225, 234, 237, 248, 257, 257, 268, 269, 282, 287, 631, 634, 648, 678, 770, 785, 801, 831, 835, 1050, 1057, 1058, 1066, 1067, 1139, 1146, 1372, 1375, 1379, 1386, 1390, 1392, 1397, 1406, 1410, 1427, 1578, 1601, 1610, 1621, 1632, 1705, 1752, 2973, 2977, 3039, 3043, 3106, 3372, 3384, 3546, 3549], "ζ = 1/2": [44, 44, 58, 75, 89, 94, 104, 106, 111, 116, 128, 136, 146, 152, 169, 172, 179, 187, 193, 199, 203, 206, 215, 226, 232, 234, 243, 256, 261, 261, 269, 286, 286, 630, 635, 647, 677, 771, 782, 805, 829, 835, 1050, 1056, 1058, 1066, 1066, 1140, 1145, 1376, 1376, 1379, 1382, 1388, 1392, 1398, 1408, 1408, 1427, 1580, 1603, 1608, 1623, 1633, 1701, 1753, 2973, 2978, 3039, 3043, 3106, 3372, 3383, 3546, 3549]}}, "density_of_states": {"bin_width_cm-1": 200, "percent_of_modes": [27, 17, 0, 8, 4, 9, 9, 6, 8, 0, 0, 0, 0, 0, 3, 4, 3, 3]}, "mean_frequency_cm-1": 991, "mean_frequency_by_element_cm-1": {"N": 643, "H": 1668, "Ho": 132, "C": 910, "O": 475}, "debye_temperature_of_the_mean_frequency_K": 1901, "widest_gap_cm-1": 1216, "branch_groups": [{"branches": 33, "range_cm-1": [0, 332], "kinetic_energy_percent": {"O": 51, "C": 18, "N": 11, "H": 11}}, {"branches": 4, "range_cm-1": [628, 684], "kinetic_energy_percent": {"H": 56, "O": 20, "N": 12, "C": 11}}, {"branches": 2, "range_cm-1": [769, 789], "kinetic_energy_percent": {"O": 49, "H": 29, "C": 21}}, {"branches": 1, "range_cm-1": [796, 805], "kinetic_energy_percent": {"O": 68, "C": 21, "H": 10}}, {"branches": 2, "range_cm-1": [822, 842], "kinetic_energy_percent": {"H": 53, "O": 28, "C": 17}}, {"branches": 3, "range_cm-1": [1048, 1059], "kinetic_energy_percent": {"H": 64, "C": 32}}, {"branches": 2, "range_cm-1": [1066, 1067], "kinetic_energy_percent": {"H": 56, "C": 38}}, {"branches": 2, "range_cm-1": [1139, 1147], "kinetic_energy_percent": {"H": 60, "N": 24, "O": 16}}, {"branches": 10, "range_cm-1": [1370, 1428], "kinetic_energy_percent": {"H": 49, "O": 25, "C": 22}}, {"branches": 1, "range_cm-1": [1559, 1580], "kinetic_energy_percent": {"C": 48, "H": 32, "O": 16}}, {"branches": 4, "range_cm-1": [1597, 1688], "kinetic_energy_percent": {"C": 44, "H": 35, "O": 17}}, {"branches": 2, "range_cm-1": [1695, 1757], "kinetic_energy_percent": {"C": 59, "H": 15, "O": 15, "N": 12}}, {"branches": 2, "range_cm-1": [2973, 2978], "kinetic_energy_percent": {"H": 92}}, {"branches": 2, "range_cm-1": [3038, 3043], "kinetic_energy_percent": {"H": 92}}, {"branches": 1, "range_cm-1": [3106, 3106], "kinetic_energy_percent": {"H": 92}}, {"branches": 2, "range_cm-1": [3369, 3385], "kinetic_energy_percent": {"H": 95}}, {"branches": 2, "range_cm-1": [3543, 3560], "kinetic_energy_percent": {"H": 91}}], "zero_point_energy_meV_per_atom": 184.3, "vibrational_free_energy_meV_per_atom": {"50 K": 184, "100 K": 183, "200 K": 174, "298 K": 161, "600 K": 98, "1000 K": -26}, "vibrational_entropy_J_per_K_mol_atoms": {"50 K": 1.4, "100 K": 4.7, "200 K": 10.6, "298 K": 15.0, "600 K": 25.0, "1000 K": 34.4}, "isochoric_heat_capacity_J_per_K_mol_atoms": {"50 K": 2.9, "100 K": 6.7, "200 K": 10.0, "298 K": 12.0, "600 K": 16.7, "1000 K": 20.1}, "isochoric_specific_heat_at_298_K_J_per_g_K": 0.77, "mean_on_site_force_constant_N_per_m": {"N": 903, "H": 240, "Ho": 238, "C": 941, "O": 429}, "rms_displacement_along_one_axis_at_298_K_Å": {"N": 0.171, "H": 0.25, "Ho": 0.092, "C": 0.139, "O": 0.142}, "rms_displacement_along_one_axis_at_0_K_Å": {"N": 0.082, "H": 0.158, "Ho": 0.034, "C": 0.07, "O": 0.072}, "rms_displacement_by_axis_at_298_K_Å": {"N": {"a": 0.21, "b": 0.137, "c": 0.175}, "H": {"a": 0.281, "b": 0.24, "c": 0.249}, "Ho": {"a": 0.083, "b": 0.098, "c": 0.093}, "C": {"a": 0.143, "b": 0.143, "c": 0.132}, "O": {"a": 0.134, "b": 0.152, "c": 0.137}}}, "structure": {"cell": {"a": 11.24, "b": 7.048, "c": 6.506, "beta": 108.93}, "sites": [["N", "4c", 0.151, 0, 0.9692], ["H", "2a", 0, 0.6039, 0], ["H", "4c", 0.0113, 0.978, 0.681], ["H", "4c", 0.1249, 0.1371, 0.9736], ["H", "4c", 0.1872, 0.148, 0.3881], ["H", "4c", 0.2197, 0.941, 0.0965], ["Ho", "2b", 0, 0.5179, 0.5], ["C", "2a", 0, 0.449, 0], ["C", "4c", 0.0884, 0.9002, 0.7979], ["C", "4c", 0.2386, 0.2195, 0.5421], ["O", "4c", 0.004, 0.3652, 0.831], ["O", "4c", 0.1116, 0.7322, 0.7652], ["O", "4c", 0.1473, 0.6857, 0.3713], ["O", "4c", 0.1755, 0.3309, 0.619]], "relaxed_in": "r²SCAN", "starting_structure": "a measured one from the Crystallography Open Database"}, "ground_state": {"method": "r²SCAN", "program": "our DFT code", "energy_above_hull_meV_per_atom": 121, "magnetic_order_without_4f_moments": "none"}, "notes_on_the_results": {"notes": ["For the interpolation, each force constant, apart from the dipoles' part, which is summed by Ewald's method, is shared among its pair's periodic images, with weights that fall as the seventh power of their distance, and the shares are then adjusted to meet Born and Huang's conditions of rotational invariance and zero stress. That leaves the modes at the superlattice's own wavevectors as they were calculated.", "Calculated apart, the lowest mode is 14 cm⁻¹ at q = (0, 0, 1/8), where the interpolation gives 14.", "The zone's boundary is listed only where a wave doubles the cell. The softest mode there has 53% of its kinetic energy on Ho, 33% on O and 10% on C, and moves the atoms mostly along a. H moves furthest.", "The dispersion's lines are in the reciprocal axes of the conventional cell, and run from Γ up to the wave that doubles the primitive cell. A point with * is interpolated, which is least sure for the lowest branches, and can make a real mode imaginary, or an imaginary one real. At ζ = 0 the longitudinal modes have their shift for that direction.", "The remaining notes are on the crystal's structure and ground state.", "Another structure of this formula, one from the Materials Project in space group C222_1, lies 7 meV per atom below the crystal."]}, "run_times": {"this_property": ["Our DFT code, r²SCAN single point, 79 runs (25 atoms, 48 k-points): 13 to 23 s each on 4 vCPUs (AMD EPYC), summing to 25 min.", "Our DFT code, r²SCAN single point, 304 runs: from 6 s (50 atoms, 24 k-points) to 89 s (200 atoms, 12 k-points) on 16 vCPUs (AMD EPYC), summing to 1.7 h.", "Our DFT code, r²SCAN DFPT permittivity and Born charges with their ground state (25 atoms, 48 k-points): 70 s on 16 vCPUs (AMD EPYC).", "phonopy, phonon spectrum and thermal properties from given force constants (25 atoms): 9 s on 4 vCPUs (AMD EPYC).", "phonopy, phonon spectrum and thermal properties from given force constants (25 atoms): 58 s on 1 vCPU (Intel Xeon).", "phonopy, phonon density of states from given force constants (25 atoms): 19 s on 1 vCPU (Intel Xeon).", "phonopy, phonon dispersion from given force constants (25 atoms): 1 s on 1 vCPU (Intel Xeon).", "Together these used 29 vCPU-hours."]}}